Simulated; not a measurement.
{"formula": "WS2", "space_group": "P6_3/mmc", "property": "a dopant's or impurity's charge states, levels and formation energy", "of": {"defect": "interstitial P"}, "series": ["Guests between the atoms in WS2 (P6_3/mmc)", "P between the atoms in different crystals"], "results": {"r²SCAN+rVV10": {"method": {"name": "r²SCAN+rVV10 supercell at one k-point, searched from several starting structures in PBEsol, corrected for its size, and set against HSE06's band edges, with the energies of the states that are stable or nearly so from a larger supercell of 114 atoms at four k-points", "program": "VASP 6.6.1 for the supercells and the alignment of the band edges, and our DFT code for the host's permittivities, gap in HSE06 and competing phases, with our own scripts for the search, the relaxations and the size correction", "known_error": "As it's run here, against 10 measured levels of interstitials (all in Si or Ge), this method was 0.08 eV off on average, or 7% of the gap (18% at worst), where guessing mid-gap is 27% off. Any that it didn't find in the gap (2) count as at its edge. That passed our mark. The tests of the method as it's run here weren't blind: the calculation, and our rules for which values count, were refined after results on those cases had been seen, though nothing was fitted to them. Formation energies were checked only for 8 interstitial 3d metals in Si, and were 0.43 eV (16%) from measured ones on average, and mostly too low.", "formation_energies": "They are VASP's, all raised by 0.05 eV, which is our DFT code's difference from it on single points at a charge of −1, each with its own elements. That is because VASP's PAW files here are lighter."}, "values": {"host_band_gap_in_HSE06_eV": 1.58, "stable_charges": [0, -1], "transition_levels": [{"charges": "0/-1", "rests_on": "a hydrogen-like model with r²SCAN's band mass", "above_valence_band_eV": 0.09, "below_conduction_band_eV": 1.49, "kind": "shallow acceptor"}], "formation_energy_with_fermi_level_at_valence_band_top_eV": {"+1": 3.97, "0": 3.81, "-1": 3.9}, "formation_energy_with_fermi_level_in_mid_gap_eV": 3.11, "growth_for_these_energies": {"favours_the_defect": "most", "chemical_potentials_from_elements_at_0_K_eV": {"P": 0.0}, "in_equilibrium_with": ["elemental P"]}}, "bader_charges": {"method": "Bader's partition of r²SCAN+rVV10's density in our DFT code, on VASP's structures and spins, in units of e. They are usually much smaller than formal charges.", "by_the_cell's_charge": {"−1": {"guest": 0.3, "nearest_neighbours": [{"element": "S", "count": 1, "mean_charge": -1.01, "in_the_perfect_crystal": -0.73}]}}}, "second_code": {"method": "Our DFT code repeated the stable states in r²SCAN+rVV10 as single points on VASP's structures and spins, with its own PAW files and its own energies of the elements. It then searched each for a lower electronic state, with the spin free and the atoms held. The structures, the band edges, any change in a larger supercell and any hydrogen-like estimate are taken from the first calculation, so those aren't checked.", "formation_energy_from_the_elements_in_mid_gap": {"VASP_eV": 3.06, "dft_eV": 3.11, "difference_as_percent": 1.6}, "search_by_charge": {"−1": "It found no state more than 0.05 eV lower."}}}, "HSE06": {"method": {"name": "HSE06 supercell at one k-point, with the atoms relaxed from where r²SCAN+rVV10 left them after a search in PBEsol, and corrected for its size, with r²SCAN+rVV10's changes of energy in a larger supercell of 114 atoms at four k-points", "program": "Our DFT code, after the semilocal runs in VASP 6.6.1, with our own scripts for the search, the relaxations and the size correction", "known_error": "As it's run here, against 9 measured levels of interstitials (all in Si or Ge), this method was 0.13 eV off on average, or 12% of the gap (28% at worst), where guessing mid-gap is 26% off. Any that it didn't find in the gap (2) count as at its edge. That missed our pass mark, since it lacked over a fifth of the levels. It gave no value for 1 more. The tests of the method as it's run here weren't blind: the calculation, and our rules for which values count, were refined after results on those cases had been seen, though nothing was fitted to them."}, "values": {"host_band_gap_eV": 1.59, "stable_charges": [0, -1], "transition_levels": [{"charges": "0/-1", "above_valence_band_eV": 0.14, "below_conduction_band_eV": 1.45}]}}, "DD-RSH-CAM": {"method": {"name": "DD-RSH-CAM supercell at one k-point, with the atoms relaxed from where r²SCAN+rVV10 left them after a search in PBEsol, and corrected for its size, with r²SCAN+rVV10's changes of energy in a larger supercell of 114 atoms at four k-points", "program": "Our DFT code, after the semilocal runs in VASP 6.6.1, with our own scripts for the search, the relaxations and the size correction", "known_error": "As it's run here, against 9 measured levels of interstitials (all in Si or Ge), this method was 0.23 eV off on average, or 20% of the gap (54% at worst), and mostly too high, where guessing mid-gap is 26% off. Any that it didn't find in the gap (2) count as at its edge. That missed our pass mark, since it lacked over a fifth of the levels. It gave no value for 1 more. The tests of the method as it's run here weren't blind: the calculation, and our rules for which values count, were refined after results on those cases had been seen, though nothing was fitted to them."}, "values": {"host_band_gap_eV": 1.62, "stable_charges": [0, -1], "transition_levels": [{"charges": "0/-1", "above_valence_band_eV": 0.2, "below_conduction_band_eV": 1.41}]}}}, "formation_energy_from_the_elements_in_mid_gap": {"about": "The guest comes from its element at 0 K, and any atom that it replaces returns to its own, so no compound limits their chemical potentials. The Fermi level is in the middle of HSE06's gap, and each method has its own lowest charge there. The elements have r²SCAN's structures and magnetic orders in each method, but for weak moments and moves worth under 0.05 eV, and any change that r²SCAN found in a larger supercell is added in each. Unless it's noted otherwise, the r²SCAN and rev-vdW-DF2 values are VASP's, shifted by our DFT code's difference from it on single points in r²SCAN. The HSE06 value comes from the same code and supercells as its levels, with no dispersion forces. The rev-vdW-DF2 value comes from single points in VASP on r²SCAN's structures and spins, at each charge within 0.5 eV of the lowest in r²SCAN. HSE06's and rev-vdW-DF2's formation energies haven't been checked against measurements.", "r²SCAN+rVV10": {"program": "VASP, shifted towards our DFT code", "charge": -1, "energy_eV": 3.11}, "HSE06": {"program": "our DFT code", "charge": -1, "energy_eV": 3.12, "by_charge_with_fermi_level_at_valence_band_top_eV": {"0": 3.77, "−1": 3.92}}, "rev-vdW-DF2": {"program": "VASP, shifted towards our DFT code", "charge": -1, "energy_eV": 3.06}, "agreement": {"on_the_sign": "they agree", "spread_eV": 0.06, "spread_as_percent_of_the_mean_size": 2}}, "explaining_quantities": {"about": "These are for the first supercell, and the charges that came out stable, except those whose energy is only an estimate. Each functional relaxes from the last one's structure, and stops once it's predicted to gain under 8 meV more (16 in r²SCAN, after its first step), so distances may be a few hundredths of an Å off its own minimum, or still the last one's. One k-point can split bonds that should be equal, by as much as 6% for a soft centre in a narrow gap, and so a splitting of that size doesn't show a real distortion. A guest's move off its site may be false too. Orbitals are Kohn–Sham ones at the supercell's one k-point, which misses the band edges, and count from that functional's own valence-band top with no correction for the cell's charge, so they aren't transition levels. The nearest atoms needn't all be bonded.", "host_band_edges_on_r²SCAN+rVV10's_structure_with_the_mean_potentials_aligned": {"r²SCAN+rVV10": {"valence_band_top_eV": 0.0, "conduction_band_bottom_eV": 1.15}, "HSE06": {"valence_band_top_eV": -0.25, "conduction_band_bottom_eV": 1.33}}, "host_static_permittivity_in_r²SCAN_principal_values": [5.4, 13.3, 13.3], "r²SCAN+rVV10": {"moments_and_shares": "within VASP's atomic spheres", "by_charge": {"-1": {"nearest_atoms_Å": {"S": [1.89], "W": [2.33, 2.34, 2.34]}, "largest_move_of_a_host_atom_Å": 1.26, "the_cell's_moment_μB": 0, "highest_filled_orbital": {"eV": -0.07, "percent_on_the_guest": 1}, "lowest_empty_orbital": {"eV": 1.54, "percent_on_the_guest": 0}}}}, "HSE06": {"moments_and_shares": "Hirshfeld's and Voronoi's, in our DFT code", "by_charge": {"0": {"nearest_atoms_Å": {"S": [1.91], "W": [2.32, 2.35, 2.35]}, "largest_move_of_a_host_atom_Å": 1.33, "the_cell's_moment_μB": 1, "moment_on_the_guest_μB": 0.05, "highest_filled_orbital": {"eV": -0.3, "percent_on_the_guest": 1}, "lowest_empty_orbital": {"eV": 0.33, "percent_on_the_guest": 6}}, "-1": {"nearest_atoms_Å": {"S": [1.88], "W": [2.34, 2.35, 2.35]}, "largest_move_of_a_host_atom_Å": 1.27, "the_cell's_moment_μB": 0, "highest_filled_orbital": {"eV": -0.16, "percent_on_the_guest": 5}, "lowest_empty_orbital": {"eV": 2.0, "percent_on_the_guest": 0}}}}, "DD-RSH-CAM": {"moments_and_shares": "Hirshfeld's and Voronoi's, in our DFT code", "by_charge": {"0": {"nearest_atoms_Å": {"S": [1.91], "W": [2.32, 2.35, 2.35]}, "largest_move_of_a_host_atom_Å": 1.34, "the_cell's_moment_μB": 1, "moment_on_the_guest_μB": 0.05, "highest_filled_orbital": {"eV": -0.29, "percent_on_the_guest": 1}, "lowest_empty_orbital": {"eV": 0.4, "percent_on_the_guest": 6}}, "-1": {"nearest_atoms_Å": {"S": [1.89], "W": [2.34, 2.35, 2.35]}, "largest_move_of_a_host_atom_Å": 1.28, "the_cell's_moment_μB": 0, "highest_filled_orbital": {"eV": -0.13, "percent_on_the_guest": 5}, "lowest_empty_orbital": {"eV": 2.04, "percent_on_the_guest": 0}}}}}, "structure": {"host": {"relaxed_in": "r²SCAN+rVV10", "relaxed_by": "our DFT code", "cell": {"a": 3.17, "c": 12.494}, "sites": [["W", "2c", "1/3", "2/3", 0.25], ["S", "4f", "1/3", "2/3", 0.6249]], "starting_structure": "a measured one from the Crystallography Open Database"}, "defect_in_r²SCAN+rVV10": {"supercell_vectors_Å": [[9.511, 0.0, 0.0], [4.756, 8.237, 0.0], [0.0, 0.0, 12.494]], "the_16_nearest_atoms_from_the_guest_by_charge_Å": {"-1": [["S", 0.02, 0.01, -1.89], ["W", -1.65, -0.95, 1.35], ["W", 1.65, -0.96, 1.35], ["W", 0.0, 1.91, 1.35], ["S", -0.01, 0.0, 2.86], ["S", 1.55, 2.73, -0.29], ["S", 3.14, -0.03, -0.29], ["S", -1.57, 2.73, -0.29], ["S", 1.58, -2.72, -0.3], ["S", -3.15, -0.03, -0.3], ["S", -1.6, -2.72, -0.3], ["W", -3.17, 1.82, 1.24], ["W", -0.01, -3.66, 1.24], ["W", 3.17, 1.83, 1.24], ["S", 0.0, 1.86, -3.84], ["S", -1.63, -0.95, -3.83]]}}}, "notes": {"on all the methods": ["Charges from +1 to −3 were calculated, in a supercell of 54 atoms whose images lie 9.5 Å apart. There, at one mean-value k-point, away from Γ, VASP relaxed 69 defect structures with PBEsol, and then, with r²SCAN+rVV10, the best at each charge that the defect held. A relaxation stops, often at its first step in the second functional, once it is predicted to gain under 4 meV more in the first or 8 meV in the second (16 after its first step), and that gain is counted. One that runs out of steps may have up to 50 meV left. The size correction (after Kumagai and Oba) uses a static permittivity of 5.4 to 13.3 by axis. That correction takes the crystal as uniform, and served for the search's comparisons of sites, structures and spins in PBEsol and r²SCAN+rVV10, and for relaxation energies. For the formation energies and levels it was then replaced, in each functional and supercell, by a like correction for a Gaussian charge in a stack of dielectric slabs, one for each layer, with 0.8 Å of vacuum between them and the same overall permittivities. That includes a dipole across the nearest gap between layers, whose size was matched to the far atoms' potentials. None of the tests against measurements used the slabs. Of the structures in PBEsol, 36 began from random places, at charges of +1, 0 and −1. Where PBEsol left other forms near the best there, the lowest few were relaxed in r²SCAN+rVV10 too. Last, seven in PBEsol began from the best structure of a nearby charge. That stage found no clearly lower state that is counted.", "Each layer's mean position in its plane was held, since in a supercell one defect can make whole layers slide, as it couldn't in a large crystal.", "Only its likeliest places and some random ones were calculated, so a lower one may have been missed.", "A guest that takes a host atom's site, and leaves that atom between the others, can count as this defect too, but the search often misses such forms. The values aren't compared with those of the two as separate defects, which may cost less.", "Only the nearest neighbours are listed, so longer bonds may be left out.", "Every value leaves out spin–orbit coupling, which in r²SCAN+rVV10 narrows the host's gap by 0.05 eV (4%).", "The host was relaxed with its symmetry kept. On a coarser k-mesh that both codes took, VASP's gap with the supercell's PAW files differs from our DFT code's in HSE06 by +0.033 eV (+2.1%), and in DD-RSH-CAM by +0.042 eV (+2.6%). The conduction-band bottom is set by our DFT code's gap, so depths below it from VASP's cells would change by as much against VASP's own.", "DD-RSH-CAM's share of exact exchange comes from the electronic permittivity in r²SCAN, and wasn't made self-consistent. Fitted to the screening in the random-phase approximation on r²SCAN's bands, its inverse range is 1.40 Å⁻¹.", "The search can still miss a lower structure. In 91 settled defects of a random sample, twelve further random starting structures at each charge that they held lowered the least energy at some Fermi level by over 0.1 eV in 11, in r²SCAN's first supercell. The median of those falls was 0.4 eV (17% of the gap), and the largest 1.9 eV. Counting unstable charges too, 27 of 424 states fell by over 0.1 eV. This record's values include no such further random structures.", "To scale any error here, 0.1 eV is 6.3% of this crystal's gap in HSE06. The tests and other runs of ours that the methods' notes cite mostly used earlier builds of the programs."], "on r²SCAN+rVV10": ["Aligned by the mean electrostatic potential, HSE06's valence-band top lies 0.25 eV below r²SCAN+rVV10's, and its conduction-band bottom 0.19 eV above r²SCAN+rVV10's, whose gap is 1.15 eV with the supercell's settings. Unless it is said below, a deep level stays put while those edges move, so its depth changes by that edge's shift.", "With r²SCAN+rVV10, VASP also relaxed the states that are stable or nearly so in a larger supercell, of 114 atoms whose images lie 13.8 Å apart, and corrected them likewise. That changed their energies by −0.04 eV at +1, −0.01 eV at 0 and −0.04 eV at −1. In that cell they and the perfect crystal were last relaxed with four k-points in place of one, which by itself changed their energies by up to 0.01 eV, except that a state with a trapped or a widely spread carrier kept one, and takes that change from a state without it. The results include those changes, while the structures are the first cell's. Any other charge takes the change of the nearest one that was repeated. Counting from the valence-band top, the first cell alone gave (0/−1) shallow, about 0.094 eV from the valence-band top by a hydrogen-like model.", "The level (0/−1) is shallow: no deeper state of its hole was found by a search that began in PBEsol, and a hydrogen-like model with a calculated band mass of 0.67 free-electron masses binds it by roughly 0.094 eV. No positive state was found to be stable in the gap (though the crossing (+1/−1) lies only 0.03 eV inside the valence band).", "At a charge of −1, it has 1 S at 1.89 Å, and one S atom has moved 1.3 Å away from it.", "At a charge of +1 it or the atoms near it can rearrange, but the best such structure that was found misses being stable by 0.16 eV where it comes nearest: it has 1 S at 1.93 Å and 2 W at 2.29 Å, and one S atom has moved 1.4 Å away from it.", "With the Fermi level at the valence-band top, the formation energy is 8.09 eV at a charge of −2 and 10.22 eV at −3. By these runs those charges are never stable, and in a larger cell the defect may not keep them.", "The chemical potentials rest on energies at 0 K in r²SCAN+rVV10, by our DFT code, of the elements, the host and any competing phases, each relaxed within its symmetry and searched for lower magnetic states in small cells. Those phases were picked from lists of known and predicted crystals by earlier calculations and learned potentials' estimates, so one may have been missed. Unmeasured cells that seem to be only the host with a little of the guest weren't counted."], "on HSE06": ["Our DFT code then relaxed the perfect cell and five of the defect's structures in HSE06, on the same lattice but without dispersion forces. The perfect cell's atoms moved by up to 0.01 Å, which gained 0.04 eV, and the defect's structures were given the same moves beforehand. The valence-band top and the gap of 1.59 eV are HSE06's by our DFT code for the crystal's own cell, whose atoms were relaxed likewise, but on a k-mesh and with its symmetry kept. That widened the gap by 0.01 eV.", "At each structure's end our DFT code searched for a lower electronic state, with the net spin free. The atoms were held in that search, so it can miss a state that is lower only once they have moved. For the states that count it found none more than 0.03 eV lower.", "With r²SCAN+rVV10, VASP also relaxed the states that are stable or nearly so in a larger supercell, of 114 atoms whose images lie 13.8 Å apart, and corrected them likewise. That changed their energies by −0.04 eV at +1, −0.01 eV at 0 and −0.04 eV at −1. In that cell they and the perfect crystal were last relaxed with four k-points in place of one, which by itself changed their energies by up to 0.01 eV, except that a state with a trapped or a widely spread carrier kept one, and takes that change from a state without it. HSE06 wasn't run in that cell, and its energies at those charges are given the same changes. Any other charge takes the change of the nearest one that was repeated.", "As the Fermi level rises through the gap, the defect's charge goes from 0 to −1. (0/−1) lies 0.14 eV above the valence-band top and 1.45 eV below the conduction-band bottom. No positive state was found to be stable in the gap (though the crossing (+1/0) lies only 0.37 eV inside the valence band).", "Counting from the valence-band top, the study from r²SCAN+rVV10's energies, in HSE06's gap of 1.58 eV on r²SCAN's structure, has (0/−1) shallow, about 0.094 eV from the valence-band top by a hydrogen-like model.", "At a charge of −1, it has 1 S at 1.88 Å, and one S atom has moved 1.3 Å away from it. At a charge of 0, with one unpaired electron and 38% of the atoms' spin on one S, it has 1 S at 1.91 Å and 1 W at 2.32 Å, and one S atom has moved 1.3 Å away from it.", "At a charge of +1 it can rearrange, but the best such structure that was found misses being stable by 0.37 eV where it comes nearest: it has 1 S at 1.92 Å and 2 W at 2.29 Å, and one S atom has moved 1.4 Å away from it.", "The defect's own relaxation in HSE06 gained 0.01 eV at +1, 0.01 eV at 0, 0.01 eV at −1, 0.01 eV at −2 and 0.01 eV at −3.", "The search can miss holes that are trapped on separate anions, and the hybrid was given a further start for them only where its notes say so, on one choice of atoms. So a state with several holes may lie lower than any here, by some tenths of an eV or more, which would move or add levels on the valence band's side."], "on DD-RSH-CAM": ["Our DFT code then relaxed the perfect cell and five of the defect's structures in DD-RSH-CAM, on the same lattice but without dispersion forces. The perfect cell's atoms moved by up to 0.01 Å, which gained 0.03 eV, and the defect's structures were given the same moves beforehand. The valence-band top and the gap of 1.62 eV are DD-RSH-CAM's by our DFT code for the crystal's own cell, whose atoms were relaxed likewise, but on a k-mesh and with its symmetry kept. That widened the gap by 0.01 eV. DD-RSH-CAM's share of exact exchange falls from 100% at short range to 9% at long range, which is the inverse of the crystal's electronic permittivity, and is half way between at 0.3 Å. Where a band edge is made of d levels whose shell isn't full, DD-RSH-CAM's gap can be far too wide: by 1 to 3 eV in the monoxides from MnO to NiO (Liu et al., 2020, J. Phys.: Condens. Matter 32, 015502). In our tests it is 0.7 eV too wide in TiO₂, whose shell is empty, and in LiCoO₂, whose cobalt has no moment, it is 6.5 eV where HSE06 gives 4.2.", "At each structure's end our DFT code searched for a lower electronic state, with the net spin free. The atoms were held in that search, so it can miss a state that is lower only once they have moved. For the states that count it found none more than 0.03 eV lower.", "With r²SCAN+rVV10, VASP also relaxed the states that are stable or nearly so in a larger supercell, of 114 atoms whose images lie 13.8 Å apart, and corrected them likewise. That changed their energies by −0.04 eV at +1, −0.01 eV at 0 and −0.04 eV at −1. In that cell they and the perfect crystal were last relaxed with four k-points in place of one, which by itself changed their energies by up to 0.01 eV, except that a state with a trapped or a widely spread carrier kept one, and takes that change from a state without it. DD-RSH-CAM wasn't run in that cell, and its energies at those charges are given the same changes. Any other charge takes the change of the nearest one that was repeated.", "No positive state was found to be stable in the gap (though the crossing (+1/0) lies only 0.32 eV inside the valence band).", "Counting from the valence-band top, the study from r²SCAN+rVV10's energies, in HSE06's gap of 1.6 eV, has (0/−1) shallow, about 0.094 eV from the valence-band top by a hydrogen-like model.", "At a charge of −1, it has 1 S at 1.89 Å, and one S atom has moved 1.3 Å away from it. At a charge of 0, with one unpaired electron and 36% of the atoms' spin on one S, it has 1 S at 1.91 Å and 1 W at 2.32 Å, and one S atom has moved 1.3 Å away from it.", "At a charge of +1 it can rearrange, but the best such structure that was found misses being stable by 0.32 eV where it comes nearest: it has 1 S at 1.92 Å and 2 W at 2.29 Å, and one S atom has moved 1.4 Å away from it.", "The defect's own relaxation in DD-RSH-CAM gained 0.01 eV at +1, 0.01 eV at 0, 0.01 eV at −1, 0.01 eV at −2 and 0.01 eV at −3.", "By the forces that set off that motion, the phonons' mean energy is 37 meV, and so the Huang–Rhys factor is 2.0. That makes the band 0.12 eV wide at half its height in the cold, and 0.16 eV at 300 K. The two states' parabolas cross 6.0 eV up, which is the classical barrier to capture without light. Any error in DD-RSH-CAM's gap passes into these energies. Stiff modes rule the phonons' mean energy, so the Huang–Rhys factor is a lower bound. This hybrid's light, as it's calculated here, wasn't checked against measurement. This capture's relaxation rests on one k-point in the first supercell, and has no usable check on more. ", "The search can miss holes that are trapped on separate anions, and the hybrid was given a further start for them only where its notes say so, on one choice of atoms. So a state with several holes may lie lower than any here, by some tenths of an eV or more, which would move or add levels on the valence band's side."]}, "run_times": ["HSE06 single point, with a search for lower states, in our DFT code (54 atoms): 169 s on 8 vCPUs (AMD EPYC).", "HSE06 relaxation, with a search for lower states, in our DFT code (54 atoms): 97 s on 8 vCPUs (AMD EPYC).", "HSE06 band edges of the host in our DFT code (6 atoms): 5 s on 16 vCPUs (AMD EPYC).", "HSE06 relaxation of the host's own cell in our DFT code (6 atoms): 15 s on 8 vCPUs (AMD EPYC).", "HSE06 band edges of the host in our DFT code (6 atoms): 19 s on 8 vCPUs (AMD EPYC).", "HSE06 relaxation, with a search for lower states, in our DFT code, 5 runs (55 atoms): 15 to 22 s each on one H200.", "DD-RSH-CAM single point, with a search for lower states, in our DFT code (54 atoms): 373 s on 8 vCPUs (AMD EPYC).", "DD-RSH-CAM relaxation, with a search for lower states, in our DFT code (54 atoms): 121 s on 8 vCPUs (AMD EPYC).", "DD-RSH-CAM band edges of the host in our DFT code (6 atoms): 8 s on 16 vCPUs (AMD EPYC).", "DD-RSH-CAM relaxation of the host's own cell in our DFT code (6 atoms): 13 s on 8 vCPUs (AMD EPYC).", "DD-RSH-CAM band edges of the host in our DFT code (6 atoms): 12 s on 8 vCPUs (AMD EPYC).", "DD-RSH-CAM relaxation, with a search for lower states, in our DFT code, 5 runs (55 atoms): 21 to 31 s each on one H200.", "DD-RSH-CAM single point, with a search for lower states, in our DFT code (55 atoms): 12 s on one H200.", "HSE06 single point of a reference in our DFT code (4 atoms): 23 s on 8 vCPUs (Intel Xeon).", "r²SCAN+rVV10 single point, with a search for lower states, in our DFT code, 2 runs (54 to 55 atoms): 24 to 55 s each on 8 vCPUs (AMD EPYC, Intel Xeon).", "r²SCAN+rVV10 single point of a reference in our DFT code (4 atoms): 6 s on 8 vCPUs (Intel Xeon)."]}